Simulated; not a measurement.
{"formula": "LaY4Sb5", "space_group": "Immm", "property": "band gap", "method": {"name": "HSE06, without phonons or spin–orbit coupling, but for the values that name the coupling", "program": "dft", "known_error": "In our tests HSE06 closed several narrow gaps, of up to 0.3 eV, and an optical one of 0.75 eV. A zero can also be false where the real crystal has a lower symmetry."}, "structure": {"cell": {"a": 4.42, "b": 6.263, "c": 22.107}, "sites": [["La", "2a", 0, 0, 0], ["Y", "4i", 0, 0, 0.2026], ["Y", "4i", 0, 0, 0.3993], ["Sb", "2d", 0.5, 0, 0.5], ["Sb", "4j", 0.5, 0, 0.1051], ["Sb", "4j", 0.5, 0, 0.3007]], "relaxed_in": "r²SCAN+rVV10", "starting_structure": "a calculated one from the Alexandria database"}, "values": {"band_gap_eV": 0.0, "band_gap_with_spin_orbit_eV": 0.0}, "ground_state": {"method": "r²SCAN+rVV10", "program": "dft", "energy_above_hull_meV_per_atom": 13, "band_gap_eV": 0.0, "band_gap_with_spin_orbit_eV": 0.0, "magnetic_order": "none"}, "notes_on_the_results": {"notes": ["When HSE06 is made self-consistent with spin–orbit coupling, there is still no gap."]}, "run_times": {"this_property": ["HSE06 single point with band energies (10 atoms, 64 k-points, bands at 4 k-points): 35 s on 16 vCPUs (AMD EPYC).", "r²SCAN+SOC single point with band energies (10 atoms, 96 k-points, with a search for the band edges over many further k-points): 22 s on 16 vCPUs (AMD EPYC).", "HSE06+SOC single point with band energies (10 atoms, 64 k-points, bands at 2 k-points): 3.2 min on 32 vCPUs (AMD EPYC).", "r²SCAN single point, 2 runs (10 atoms): 7 s (25 k-points) and 25 s (336 k-points) on 4 vCPUs (AMD EPYC).", "r²SCAN single point with band energies, 2 runs (10 atoms, 200 k-points): 15 s (bands at 156 k-points) and 29 s (bands at 429 k-points) on 16 vCPUs (AMD EPYC).", "r²SCAN single point with band energies, 2 runs (10 atoms, 200 k-points): 19 s (bands at 10 k-points) and 23 s (bands at 23 k-points) on 4 vCPUs (AMD EPYC).", "Together these used 2.2 vCPU-hours."]}}